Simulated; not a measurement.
{"formula": "Ta2CuZn3", "space_group": "P6_3/mmc", "property": "orbital make-up of the electronic states", "method": {"name": "r²SCAN, with Löwdin's projections of the states", "program": "our DFT code", "known_error": "In our tests on 61 crystals, our DFT code and VASP agreed within 0.05 eV on a centre and 1 point on a share nine times in ten, but another choice of orbitals often changes a share by 10 to 60% of itself, and typically moves a centre by 0.1 eV, or by 0.3 for an early metal's d and 0.7 for a metal's p."}, "notes": ["Our DFT code projects the states on free atoms' orbitals, made orthogonal by Löwdin's method, and our own script averages over energy, so counts and shares are approximate.", "A shell's centre is the mean energy of the middle 80% of its filled states, over all its element's atoms, and its marks are the means around their 10% and 90% points. Its count includes its share of the bonds, so a formally empty shell has one too.", "In our tests against measurement (in arXiv:1505.05245 and arXiv:2007.11150), r²SCAN put the d states of Zn and Cd 1.6 to 3.2 eV too high.", "Energies are from the Fermi level, and states are counted down to −12 eV, or −17 for Ta 5d and Zn 3d. A shell may have gaps between its marks, so its centre is a mean and needn't be a level. Weight in a distant band can pull a mark far out, and the centre too.", "Densities of states are of both spins, and are converged to about 5%, except beside narrow peaks and in dips. Those at the Fermi level are averaged over about 0.1 eV, so beside a steep edge they take in its tail.", "The rest of the states lies in shells that aren't named, such as most elements' outer s, or in no orbital, as between the atoms. Most metals' empty p shells aren't projected on, so their neighbours' counts and shares take in part of that weight.", "These states are calculated without spin–orbit coupling, which would split Ta 5d."], "caution": "The crystal's structure or ground state is in some doubt; see the notes after the results.", "values": {"filled_shells": {"Ta 5d": {"electrons_per_atom": 4.5, "centre_eV": -1.58, "lower_mark_eV": -5.4, "upper_mark_eV": -0.2}, "Cu 3d": {"electrons_per_atom": 9.7, "centre_eV": -3.3, "lower_mark_eV": -4.2, "upper_mark_eV": -2.3}, "Zn 3d": {"electrons_per_atom": 9.9, "centre_eV": -7.37, "lower_mark_eV": -8.0, "upper_mark_eV": -6.8}}, "states_at_the_fermi_level_per_eV_per_atom": 0.82, "mean_states_per_eV_per_atom_in_ranges_from_the_fermi_level": {"−1.5 to 0 eV": 0.83, "−0.3 to 0 eV": 0.95, "0 to 0.3 eV": 0.58, "0 to 1.5 eV": 0.33}, "shares_at_the_fermi_level_percent": {"Ta 5d": 72, "Cu 3d": 6, "Zn 3d": 2, "the rest": 21}, "states_at_the_fermi_level_per_eV_per_atom_of_its_element": {"Ta 5d": 1.75, "Cu 3d": 0.3, "Zn 3d": 0.027}}, "structure": {"cell": {"a": 4.991, "c": 7.94}, "sites": [["Ta", "4f", "1/3", "2/3", 0.0665], ["Cu", "2a", 0, 0, 0], ["Zn", "6h", 0.8298, 0.6596, 0.25]], "relaxed_in": "r²SCAN", "starting_structure": "a calculated one from the Alexandria database"}, "ground_state": {"method": "r²SCAN", "program": "our DFT code", "energy_above_hull_meV_per_atom": 40, "magnetic_order": "ferromagnetic", "kind_of_order_is_decided_in_this_method": false}, "notes_on_the_results": {"notes": ["Within 1.5 eV of the Fermi level the density of states, per eV and atom and averaged over about 0.1 eV, is highest (1.10) at −0.35 eV. It stays above half of that from −1.23 to +0.18 eV. Within 1.5 eV of the Fermi level it is lowest (0.18) at +1.10 eV.", "The remaining notes are on the crystal's structure and ground state.", "The magnetic order is undecided, since the lowest states are too close to rank with confidence. DFT often gives a metal weak moments that the real one lacks, so this one's may not be real."]}, "run_times": {"this_property": ["Our DFT code, r²SCAN single point with density of states (12 atoms, 320 k-points, 2,025-point k-mesh for the density of states, spin-polarised): 33 s on 16 vCPUs (AMD EPYC)."]}}